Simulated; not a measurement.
{"formula": "K3EuF7", "space_group": "Cm", "property": "magnetic ground state among collinear orders", "method": {"name": "r²SCAN", "program": "dft", "known_error": "On compounds whose moments are Eu's in our tests, it told rightly whether a magnet has a net moment or is an antiferromagnet in 40 of 65, gave a net moment to 25 of the 51 antiferromagnets, and gave moments to all 6 that have no magnetic order. Its competing phases and elements may have used any of our builds. Put on one zero, their energies agreed within 0.13 meV per atom in nine of ten, but about one magnetic run in fifty ended in another state."}, "notes": ["The moments are spins alone, and a site's is that within a sphere whose radius is about 0.4 of its atom's shortest bond.", "A label such as F1 counts that element's sites, in the structure's order.", "r²SCAN puts Eu's filled 4f levels too high, which narrows the gap of a compound of divalent Eu or closes it, and its volume can be 5% too small. It also binds trivalent Eu too weakly, by about 0.6 eV for each Eu atom beyond its usual error, in our test against measurement.", "Beside the open 4f shell of trivalent Ce, Eu or Yb, the gap in r²SCAN usually opens at the 4f levels, and was 4 to 8 times too narrow in our tests on five oxides."], "caution": "Some of these results are doubtful; see the notes after them.", "structure": {"cell": {"a": 8.701, "b": 8.171, "c": 7.1, "beta": 125.4}, "sites": [["K", "2a", 0, 0, 0], ["K", "4b", -0.0012, 0.2661, 0.521], ["Eu", "2a", 0.4561, 0, 0.9872], ["F", "2a", 0.1362, 0, 0.7584], ["F", "2a", 0.3626, 0, 0.2225], ["F", "2a", 0.6452, 0, 0.8752], ["F", "4b", 0.1223, 0.3081, 0.2377], ["F", "4b", 0.3629, 0.2167, 0.7669]], "relaxed_in": "r²SCAN", "starting_structure": "a calculated one from the Alexandria database"}, "values": {"magnetic_order": "ferromagnetic", "kind_of_order_is_decided_in_this_method": true, "net_moment_μB_per_formula_unit": 5.0, "magnetisation_T": 0.28, "site_moments_μB": {"Eu": 5.46, "F1": -0.04, "F2": -0.05, "F3": -0.06, "F4": -0.12, "F5": -0.12}, "list_of_orders": [{"order": "parallel spins", "energy_meV_per_magnetic_atom": 0}, {"order": "spins opposed in none of the Eu–Eu pairs at 5.97 Å and all at 7.09 Å", "energy_meV_per_magnetic_atom": 1.0}, {"order": "spins opposed in half of the Eu–Eu pairs at 5.97 Å and 2/3 at 7.09 Å", "energy_meV_per_magnetic_atom": 1.2}, {"order": "spins opposed in half of the Eu–Eu pairs at 5.97 Å and 1/3 at 7.09 Å", "energy_meV_per_magnetic_atom": 1.3}, {"order": "spins opposed in all of the Eu–Eu pairs at 5.97 Å and 1/3 at 7.09 Å", "energy_meV_per_magnetic_atom": 1.4}]}, "ground_state": {"method": "r²SCAN", "program": "dft", "energy_above_hull_meV_per_atom": 15}, "notes_on_the_results": {"notes": ["By their coarse meshes of k-points, the list's energies can be several meV off.", "Its Eu has a moment of about 6 μB, which marks it as trivalent, or nearly so. The real trivalent ion has no moment in its ground state, since its orbital moment, which is left out here, cancels its spin. r²SCAN also puts its one empty majority-spin 4f level at or just above the Fermi level, which closes any real gap or makes it far too narrow.", "This is the lowest state found from six collinear starts. The list's distances and energies, per Eu, are from rougher runs with fewer k-points, on the structure relaxed from parallel spins. With the full k-points, and relaxed only where that promised a gain, the best other state lies 1.0 meV per Eu higher. The list leaves out further states, from +2.2 up."]}}